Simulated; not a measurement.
{"title": "HCl replacing OH on (*O)₃Sn(OH), on α-cristobalite SiO₂(101) with 4.9 single silanols per nm²", "sort": "exchange of an end group", "process": "chemical etching, by neutral molecules or atoms in a vacuum, with no ions, light or solvent", "equation": "(*O)₃Sn(OH) + HCl(g) → (*O)₃SnCl + H₂O(g)", "notation": "A star marks an atom that is bound to the rest of the solid, a dot a dangling bond, and (g) one molecule or atom in the gas.", "surface": "α-cristobalite SiO₂(101) with 4.9 single silanols per nm². Sn took the place of the reacting Si atom.", "molecules": ["HCl, hydrogen chloride"], "series": [{"series": "A molecule breaks one of a surface atom's bonds (the proton's relay: none; the surface: α-cristobalite SiO₂(101) with 4.9 single silanols per nm²; the site: 1; the bond: to OH; the atom's end groups: (OH); the atom's bonds to the solid: 3; the reacting element: Sn)", "what_changes": "the etchant", "here": "HCl"}, {"series": "A molecule breaks one of a surface atom's bonds (the etchant: HCl; the proton's relay: none; the surface: α-cristobalite SiO₂(101) with 4.9 single silanols per nm²; the site: 1; the bond: to OH; the atom's end groups: (OH); the atom's bonds to the solid: 3)", "what_changes": "the reacting element", "here": "Sn"}], "method": {"slab": "The slab was cut from the bulk crystal, with two sheets of tetrahedra. Its lowest layers are held at the bulk's places, and their cut bonds are capped with H. Its top was annealed with the learned potential PET-MAD-S 1.6, and r²SCAN+rVV10 then chose among several forms. For this record DFT relaxed all but the 40 held atoms of the slab's 112 (SnSi₃₁H₁₆O₆₄), in a periodic cell of 12.86 by 12.86 Å at 99° (1.63 nm²) that is 25 Å high. The cell's sides and the held atoms' places were set beforehand, with our DFT code, another plane-wave PAW code.", "dft": "Plane-wave PAW DFT in VASP 6.6.1, with a cutoff of 500 eV, the Γ point alone, Gaussian smearing of 0.01 eV and a dipole correction. Each gas is one molecule in a box, at the same cutoff. The PAW datasets are VASP's Cl_h, H_GW, O_GW_new, Si and Sn_d, whose projectors are applied in real space on slabs. Structures were converged on r²SCAN+rVV10's own forces, to 0.03 eV/Å unless a doubt says otherwise, by our optimiser, in which a learned potential only chooses the next point. Each energy is then a single point from a fresh start, with its total moment held at a whole number. Where a closed shell on a slab had orbitals that polarise easily, or a narrow gap, a start with opposed moments was tried too, and a triplet if that won, if the gap was narrow or, in r²SCAN+rVV10, if one atom had filled and empty levels close together. A molecule with a small gap was tried at other total moments. Other methods began from r²SCAN+rVV10's moments, and on a slab kept an open shell's total. The lowest state is given, and that search can miss a lower one. The values in HSE06-D3(BJ), rev-vdW-DF2 and RPBE are such single points on r²SCAN+rVV10's structures, and not those methods' own minima or saddles. RPBE has no dispersion term, so can put a state that dispersion binds, as it does a large adsorbed molecule, far too high. Short launches in RPBE start each run, seed its spins, and print the charges of r²SCAN+rVV10's orbitals, which they then hold still. Their energies and forces, of which VASP can warn, aren't used. HSE06's exact exchange is on VASP's coarser grid (PRECFOCK = Fast), which by an estimate puts about 1% of such cases off by 0.02 to 0.05 eV, or over 10% of a small value.", "search": "Paths were searched with the potential PET-MAD (PET-MAD-S 1.6, learned from r²SCAN without spin), with D3(BJ) added. From 1 choice of reacting atoms it relaxed 158 poses with the bonds half made, tried to climb from 8 of them to saddles, and drove the bonds from 16 other starts, and found 16 paths, repeats included. 5 of the lowest paths were then tried in DFT. The record gives one that runs downhill from the gas if there is one, and otherwise the lowest, preferring those without side reactions. Each saddle has a negative curvature in DFT, and was followed down on both sides. A lower path, or another reaction altogether, may exist. Any barrier between the gas and the path's start wasn't searched for in DFT. Beside those counts, a second search from 25 new starts, with another learned potential, offered DFT two further paths. The lowest product was also sought by a second search, from new starts. Adsorbed forms were then sought again, by 266 relaxations on PET-MAD, this time also keeping those in which a proton passes to a base. DFT relaxed 1 of the new forms, which gave the adsorbed complex. That further search for adsorbed forms also began on O atoms within 5.8 Å of the reacting atom, as it did in only a few like steps. It gave a distant form, in which the gas lies 5.7 Å from the nearest of the surface's reacting atoms.", "clusters": "A value “on a cluster” is the slab's in HSE06-D3(BJ), plus the named method's less HSE06-D3(BJ)'s on H5ClO4Sn, which is cut from each structure around the reacting atoms, with H on its 3 cut bonds. A gas is its own cluster. Those runs are PySCF's, all-electron and scalar-relativistic (X2C), with density fitting and no counterpoise correction. The functionals are in x2c-TZVPPall with added diffuse functions, and the VV10 and rVV10 terms are evaluated on densities that were converged without them. CCSD(T) is on restricted Hartree–Fock orbitals in x2c-TZVPPall, with a frozen core, and without the empty natural orbitals that MP2 and HSE06 hardly fill. MP2 adds those orbitals and the step to x2c-QZVPPall with diffuse functions, without extrapolating. Whatever the cluster leaves out, such as most of a molecule's binding by dispersion, stays the hybrid's. As a test of the cut, the change from r²SCAN+rVV10 to HSE06-D3(BJ) in the reaction energy differs by 0.05 eV between cluster and slab, or 9% of that value. In six steps of deposition, ωB97M-V's values on a cluster lay a mean 0.07 eV (6%) from its values on the whole slab in our DFT code, mostly binding more, and 0.19 eV (25%) for one adsorption.", "zero_point_terms": "They are harmonic, from the vibrations of 8 atoms at and around the reacting bonds, with all the others held. DFT's are from central differences of 0.03 Å, which soften the turning of an X–H, so that a free H₂'s or HF's reads up to about 200i cm⁻¹. "}, "known_errors": ["Where 17 saddles from the same search were set against experiments, mostly for small molecules on silicon and metals, r²SCAN+rVV10's energy from the gas was off by 0.38 eV on average (70% of their mean size), and too low in 16. Against seven measured activation energies of eliminations from silanes, halodisilanes and germanes in the gas, r²SCAN+rVV10 with zero-point terms was off by 0.18 eV on average (8%), and missed our mark on the changes between like reactions (0.28 eV off, or about 100% of their mean size). On those molecules ωB97M-V (7%) and CCSD(T) (5%) met our marks. The highest step of one atom's removal didn't predict the measured activation energies of eight whole etches of Si and SiO₂, and missed our mark. Three of those, all by halogens or their atoms, had a stage for which no path to a stable product was found, and the other five were off by 0.8 eV on average (about 80%). These checks, and any counts of repeated searches, are from calculations in our DFT code, another code. The quickest 26 of 28 steps that were searched afresh in both codes had the same sort of outcome, though in one a search found only a part of the path. Their r²SCAN+rVV10 barriers and other energies differed by a mean 0.018 eV (under 2%), and by at most 0.05 eV but for two reaction energies (0.13 and 0.28 eV), whose searches probably found different products. The other 2 weren't compared.", "In a random 44 steps with a whole barrier, a harder search from another seed moved that by a mean 0.04 eV (3%), and lowered no highest saddle by over 0.05 eV, but in two it found only a barrier 0.3 or 0.5 eV (5 or 48%) higher. Of eight with a partial or stray path, it lowered one by 1.05 eV (75% of those barriers' mean). Of 11 with no barrier, it gave a saddle in one. ", "Energies are electronic ones, extrapolated to no smearing, with no zero-point, thermal or entropy terms and no spin–orbit coupling. They hold for this slab and coverage, and the slab's size wasn't varied for this case.", "A lower adsorbed form may still lie nearby. "], "doubts": ["Some of these results are doubtful; see the notes after them."], "reacting_bonds": {"mechanism_searched": "The reacting Sn atom gains Cl, and the O atom from which it parts gains H.", "site_and_mechanism": "directly", "bonds_to_form": ["Sn81–Cl113", "O105–H114"], "bonds_to_break": ["Cl113–H114", "Sn81–O105"]}, "outcome": "One saddle was found on the path. The step's largest rise is from the path's start to the products apart.", "values": [{"quantity": "barrier, for a later part of the step", "definition": "The energy of the saddle less that of the path's start.", "eV": {"r²SCAN+rVV10": 0.28, "CCSD(T) on a cluster": 0.2, "HSE06-D3(BJ)": 0.19, "rev-vdW-DF2": 0.22, "RPBE": 0.13, "ωB97M-V on a cluster": 0.23}, "agreement": "The slab's 3 methods with dispersion span 0.09 eV, or 32% of r²SCAN+rVV10's value.", "zero_point_term_to_add_eV": {"r²SCAN+rVV10": -0.02}}, {"quantity": "saddle's energy from the gas, for a later part of the step", "definition": "The energy of the saddle less that of the reactants apart. It's negative where the saddle lies below the gas's level.", "eV": {"r²SCAN+rVV10": -0.94, "CCSD(T) on a cluster": -0.87, "HSE06-D3(BJ)": -0.96, "rev-vdW-DF2": -0.86, "RPBE": -0.53, "ωB97M-V on a cluster": -0.94}, "agreement": "The slab's 3 methods with dispersion agree on the sign, and span 0.10 eV, or 11% of r²SCAN+rVV10's value. RPBE, without dispersion, has the same sign as r²SCAN+rVV10.", "zero_point_term_to_add_eV": {"r²SCAN+rVV10": 0.14}}, {"quantity": "reverse barrier, for a part of the step", "definition": "The energy of the saddle less that of the path's end.", "eV": {"r²SCAN+rVV10": 0.21, "CCSD(T) on a cluster": 0.25, "HSE06-D3(BJ)": 0.24, "rev-vdW-DF2": 0.21, "RPBE": 0.28, "ωB97M-V on a cluster": 0.22}, "agreement": "The slab's 3 methods with dispersion span 0.03 eV, or 14% of r²SCAN+rVV10's value.", "zero_point_term_to_add_eV": {"r²SCAN+rVV10": 0.0}}, {"quantity": "largest rise", "definition": "Each method's own largest rise from one state to a later one, between the reactants and the products, among the states that it calculated. In r²SCAN+rVV10 it's from the path's start to the products apart.", "eV": {"r²SCAN+rVV10": 0.7, "CCSD(T) on a cluster": 0.57, "HSE06-D3(BJ)": 0.59, "rev-vdW-DF2": 0.59, "RPBE": 0.25, "ωB97M-V on a cluster": 0.59}, "agreement": "The slab's 3 methods with dispersion span 0.11 eV, or 16% of r²SCAN+rVV10's value.", "zero_point_term_to_add_eV": {"r²SCAN+rVV10": -0.12}}, {"quantity": "adsorption energy", "definition": "The energy of the adsorbed complex less that of the reactants apart. It's negative where the gas binds, before it reacts. Only places near the reacting sites were searched.", "eV": {"r²SCAN+rVV10": -0.47, "CCSD(T) on a cluster": -0.45, "HSE06-D3(BJ)": -0.46, "rev-vdW-DF2": -0.43, "RPBE": -0.13, "ωB97M-V on a cluster": -0.46}, "agreement": "The slab's 3 methods with dispersion agree on the sign, and span 0.04 eV, or 9% of r²SCAN+rVV10's value. RPBE, without dispersion, has the same sign as r²SCAN+rVV10.", "zero_point_term_to_add_eV": {"r²SCAN+rVV10": 0.05}}, {"quantity": "reaction energy", "definition": "The energy of the products apart less that of the reactants apart. It's negative where the step releases energy. The surface after was relaxed from this path's end, and may not be in its lowest form.", "eV": {"r²SCAN+rVV10": -0.51, "CCSD(T) on a cluster": -0.55, "HSE06-D3(BJ)": -0.61, "rev-vdW-DF2": -0.49, "RPBE": -0.56, "ωB97M-V on a cluster": -0.57}, "agreement": "The slab's 3 methods with dispersion agree on the sign, and span 0.12 eV, or 24% of r²SCAN+rVV10's value. RPBE, without dispersion, has the same sign as r²SCAN+rVV10.", "zero_point_term_to_add_eV": {"r²SCAN+rVV10": 0.05}}, {"quantity": "reaction energy before anything leaves", "definition": "The energy of the path's end less that of the reactants apart.", "eV": {"r²SCAN+rVV10": -1.15, "CCSD(T) on a cluster": -1.12, "HSE06-D3(BJ)": -1.2, "rev-vdW-DF2": -1.07, "RPBE": -0.81, "ωB97M-V on a cluster": -1.15}, "agreement": "The slab's 3 methods with dispersion agree on the sign, and span 0.13 eV, or 11% of r²SCAN+rVV10's value. RPBE, without dispersion, has the same sign as r²SCAN+rVV10.", "zero_point_term_to_add_eV": {"r²SCAN+rVV10": 0.13}}, {"quantity": "desorption energy of what leaves", "definition": "The energy of the products apart less that of the path's end. It includes the surface's relaxation afterwards, and no barrier to it was searched for.", "eV": {"r²SCAN+rVV10": 0.64, "CCSD(T) on a cluster": 0.57, "HSE06-D3(BJ)": 0.59, "rev-vdW-DF2": 0.58, "RPBE": 0.25, "ωB97M-V on a cluster": 0.58}, "agreement": "The slab's 3 methods with dispersion agree on the sign, and span 0.06 eV, or 9% of r²SCAN+rVV10's value. RPBE, without dispersion, has the same sign as r²SCAN+rVV10.", "zero_point_term_to_add_eV": {"r²SCAN+rVV10": -0.09}}], "notes": ["A separate search over sites and conformers found no product of this equation alone that lies more than 0.05 eV below this path's.", "No rate is given, since the barrier or the vibrations that were calculated don't support one."], "states": {"about": "All of these are r²SCAN+rVV10's, unless a key names another method. An atom's number is its place in the cell, and a bonded neighbour is any atom within about 1.3 times the sum of the covalent radii, which at a saddle can be a mere contact. Energies count from the surface before the step, with any arriving gas far away. An imaginary wavenumber is from DFT's curvature along a direction that the optimiser's model gave, so its size is roughly a lower limit. Stiff vibrations are the harmonic ones above 1300 cm⁻¹, of the atoms around the reacting bonds alone. A slab's gap and edges are those of the whole thin slab at its k-points, surface states and underside included, so they aren't the material's own. Where a molecule has no bound empty level, its LUMO is a state of its box. The dipole is the whole cell's, and is positive where its positive end is on top. Bader's charges are from VASP's smooth valence density, in basins that critic2 found, and in tests lay up to 0.23 e from those of our DFT code (about 6% of Si's, and 10% of H's). ", "in_order": [{"state": "the surface before the step", "is": "a minimum", "lengths_Å": {"Sn81–O105": 1.95}, "stiff_vibrations_per_cm": [3616], "bonded_neighbours_Å": {"Sn81": "O85 1.93, O57 1.94, O78 1.94, O105 1.95", "O105": "H109 0.97, Sn81 1.95"}, "bader_charges_e": {"Sn81": 2.5, "O105": -1.24}, "gap_eV": {"r²SCAN+rVV10": 5.03, "HSE06-D3(BJ)": 6.24}, "band_edges_from_the_vacuum_eV": {"r²SCAN+rVV10": {"highest_filled": -8.28, "lowest_empty": -3.25}, "HSE06-D3(BJ)": {"highest_filled": -9.16, "lowest_empty": -2.92}}, "dipole_e_Å": -0.07}, {"state": "the arriving gas", "is": "a molecule of HCl", "lengths_Å": {"Cl113–H114": 1.28}, "stiff_vibrations_per_cm": [2979], "bonded_neighbours_Å": {"Cl113": "H114 1.28", "H114": "Cl113 1.28"}, "bader_charges_e": {"Cl113": -0.3, "H114": 0.3}, "homo_lumo_gap_eV": {"r²SCAN+rVV10": 7.79, "HSE06-D3(BJ)": 8.3}}, {"state": "the adsorbed complex", "is": "a minimum off the path, the lowest that was found with the gas whole, which may lie at another site", "energy_eV": -0.47, "lengths_Å": {"Cl113–H114": 1.34, "H114–O100": 1.6, "Cl113–H103": 2.36}, "stiff_vibrations_per_cm": [2119, 3626], "bonded_neighbours_Å": {"O100": "H104 0.98, Si76 1.65", "H103": "O99 0.97", "Cl113": "H114 1.34", "H114": "Cl113 1.34"}, "bader_charges_e": {"O100": -1.48, "H103": 0.65, "Cl113": -0.47, "H114": 0.45, "sum over the atoms from the gas": -0.02}, "gap_eV": {"r²SCAN+rVV10": 4.94, "HSE06-D3(BJ)": 6.21}, "dipole_e_Å": -0.15}, {"state": "the path's start", "is": "a minimum", "energy_eV": -1.21, "lengths_Å": {"Sn81–Cl113": 2.37, "O105–H114": 0.97, "Cl113–H114": 2.4, "Sn81–O105": 2.24}, "stiff_vibrations_per_cm": [1620, 2851, 3677], "bonded_neighbours_Å": {"Sn81": "O85 1.94, O78 1.94, O57 1.98, O105 2.24, Cl113 2.37", "O105": "H114 0.97, H109 1.01, Sn81 2.24", "Cl113": "Sn81 2.37", "H114": "O105 0.97"}, "bader_charges_e": {"Sn81": 2.49, "O105": -1.35, "Cl113": -0.58, "H114": 0.7, "sum over the atoms from the gas": 0.12}, "gap_eV": {"r²SCAN+rVV10": 4.84, "HSE06-D3(BJ)": 6.0}, "dipole_e_Å": 0.18}, {"state": "the saddle", "is": "a saddle", "energy_eV": -0.94, "lengths_Å": {"Sn81–Cl113": 2.31, "O105–H114": 0.96, "Cl113–H114": 2.36, "Sn81–O105": 3.3}, "angles_deg": {"H114–Cl113–Sn81": 91, "O105–Sn81–Cl113": 62, "Cl113–H114–O105": 123, "Sn81–O105–H114": 84}, "stiff_vibrations_per_cm": [1655, 3525, 3779], "bonded_neighbours_Å": {"Sn81": "O85 1.92, O78 1.93, O57 1.94, Cl113 2.31", "O105": "H114 0.96, H109 0.98", "Cl113": "Sn81 2.31", "H114": "O105 0.96"}, "bader_charges_e": {"Sn81": 2.42, "O105": -1.33, "Cl113": -0.51, "H114": 0.66}, "gap_eV": {"r²SCAN+rVV10": 4.37, "HSE06-D3(BJ)": 5.62}, "dipole_e_Å": 0.06}, {"state": "the path's end", "is": "a minimum", "energy_eV": -1.15, "lengths_Å": {"Sn81–Cl113": 2.29, "O105–H114": 0.96, "Cl113–H114": 3.63, "Sn81–O105": 4.59}, "stiff_vibrations_per_cm": [1655, 3586, 3847], "bonded_neighbours_Å": {"Sn81": "O85 1.92, O78 1.93, O57 1.94, Cl113 2.29", "O105": "H114 0.96, H109 0.97", "Cl113": "Sn81 2.29", "H114": "O105 0.96"}, "bader_charges_e": {"Sn81": 2.42, "O105": -1.32, "Cl113": -0.52, "H114": 0.65}, "gap_eV": {"r²SCAN+rVV10": 4.79, "HSE06-D3(BJ)": 6.05}, "dipole_e_Å": 0.2}, {"state": "the surface after the step", "is": "a minimum", "lengths_Å": {"Sn81–Cl113": 2.28}, "bonded_neighbours_Å": {"Sn81": "O85 1.92, O78 1.94, O57 1.94, Cl113 2.28", "Cl113": "Sn81 2.28"}, "bader_charges_e": {"Sn81": 2.42, "Cl113": -0.51}, "gap_eV": {"r²SCAN+rVV10": 4.92, "HSE06-D3(BJ)": 6.14}, "band_edges_from_the_vacuum_eV": {"r²SCAN+rVV10": {"highest_filled": -8.12, "lowest_empty": -3.2}, "HSE06-D3(BJ)": {"highest_filled": -9.02, "lowest_empty": -2.88}}, "dipole_e_Å": 0.05}, {"state": "the leaving gas", "is": "a molecule of H₂O", "lengths_Å": {"O105–H114": 0.96}, "stiff_vibrations_per_cm": [1637, 3782, 3885], "bonded_neighbours_Å": {"O105": "H109 0.96, H114 0.96", "H114": "O105 0.96"}, "bader_charges_e": {"O105": -1.23, "H114": 0.62}, "homo_lumo_gap_eV": {"r²SCAN+rVV10": 7.2, "HSE06-D3(BJ)": 7.96}}]}, "structures": {"about": "Positions in Å of the reacting groups and the atoms that hold them, with the vacuum along +z. The minima and saddles are r²SCAN+rVV10's. The slab is periodic in its plane, so two bonded atoms may be printed a cell apart.", "the path's start": "O57 5.13 11.03 11.70; O78 3.38 13.21 12.54; Sn81 4.95 12.29 13.21; O85 6.52 13.39 12.94; O105 4.28 10.44 14.28; H109 4.63 9.51 14.06; Cl113 4.79 12.99 15.47; H114 4.45 10.62 15.22", "the saddle": "O57 5.12 10.93 11.75; O78 3.41 13.18 12.55; Sn81 5.05 12.32 13.10; O85 6.47 13.60 12.92; O105 3.39 9.99 14.75; H109 3.87 9.20 14.44; Cl113 5.29 12.21 15.40; H114 3.89 10.31 15.50", "the path's end": "O57 5.09 10.99 11.59; O78 3.41 13.32 12.51; Sn81 5.00 12.34 12.98; O85 6.45 13.61 12.96; O105 2.59 9.06 15.11; H109 3.46 8.81 14.75; Cl113 4.94 11.52 15.11; H114 2.64 8.87 16.05"}, "notes_on_the_results": {"doubts": ["At the path's start Cl113–H114 parted already. No saddle was located for that, and one may lie higher."]}, "run_times": ["search for the step's paths with the learned potential PET-MAD and D3(BJ) (114 atoms): 1,699 s on 16 vCPUs (AMD EPYC).", "starts for a second search with the learned potential PET-MAD and D3(BJ) (114 atoms): 490 s on 8 vCPUs (AMD EPYC).", "searches for saddles and their ends with a learned potential, and not DFT (114 atoms): 52 s on one shared H100.", "single points on a second search's paths with the learned potential PET-MAD and D3(BJ) (114 atoms): 133 s on 4 vCPUs (AMD EPYC).", "search for the lowest product with the learned potential PET-MAD and D3(BJ) (114 atoms): 249 s on 16 vCPUs (AMD EPYC).", "first guesses at the step's saddles with the learned potential PET-MAD and D3(BJ) (114 atoms): 310 s on 16 vCPUs (AMD EPYC).", "relaxations with a learned potential, and not DFT (111 atoms): 18 s on one shared H100.", "checks of the proposed structures with the learned potential PET-MAD and D3(BJ) (114 atoms): 44 s on 8 vCPUs (AMD EPYC).", "search for adsorbed complexes with the learned potential PET-MAD and D3(BJ), 2 runs (114 atoms): 651 to 855 s each on 16 vCPUs (AMD EPYC, Intel Xeon).", "single points of a molecule or a capped cluster in HSE06-D3(BJ), ωB97M-V, r²SCAN+rVV10, in a triple-zeta basis, in PySCF, 8 runs (2 to 11 atoms): 6 to 70 s each on 8 vCPUs (AMD EPYC, Intel Xeon).", "CCSD(T) of a molecule or a capped cluster in a triple-zeta basis, with MP2 in a quadruple-zeta one, in PySCF, 4 runs (2 to 9 atoms): 7 to 113 s each on 8 vCPUs (AMD EPYC, Intel Xeon).", "CCSD(T) of a molecule or a capped cluster in a triple-zeta basis, with MP2 in a quadruple-zeta one, in PySCF, 4 runs (11 atoms): 122 to 222 s each on 16 vCPUs (AMD EPYC)."]}